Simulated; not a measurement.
{"formula": "Cs3In2Br7", "space_group": "I4/mmm", "property": "Bader charges", "method": {"name": "r²SCAN+rVV10, with Bader's analysis of the density", "program": "our DFT code", "known_error": "In our tests on over 100 crystals, our DFT code's and VASP's mean charges of an element differed by 0.01 e in the median, and by about 0.3 e at most, in perchlorates, where our DFT code's match a calculation with all the electrons."}, "notes": ["Sites are numbered by element in the order of the structure's list, and are given only where an element's atoms differ by 0.05 e or more.", "A Bader charge is not an oxidation state: in a salt it's usually smaller, and in an alloy it also counts how the atoms share the space.", "Our own script averages the atoms' charges, and gives any maximum of the density on a bond between two like atoms of a non-metal or metalloid to those atoms.", "Electrons between the atoms, as in an electride, count as an atom's unless the density has a maximum there."], "caution": "The crystal's structure or ground state is in some doubt; see the notes after the results.", "values": {"mean_charges_e": {"Cs": 0.87, "In": 1.12, "Br": -0.69}, "charges_of_unlike_sites_e": {"Br1": -0.68, "Br2": -0.74, "Br3": -0.67}, "mean_basin_volumes_Å3": {"Cs": 40.7, "In": 19.3, "Br": 40.5}}, "structure": {"cell": {"a": 5.615, "c": 29.085}, "sites": [["Cs", "2a", 0, 0, 0], ["Cs", "4e", 0, 0, 0.181], ["In", "4e", 0, 0, 0.401], ["Br", "2b", 0, 0, 0.5], ["Br", "4e", 0, 0, 0.3033], ["Br", "8g", 0, 0.5, 0.096]], "relaxed_in": "r²SCAN+rVV10", "starting_structure": "a calculated one from the Alexandria database"}, "ground_state": {"method": "r²SCAN+rVV10", "program": "our DFT code", "energy_above_hull_meV_per_atom": 43, "magnetic_order": "none"}, "notes_on_the_results": {"notes": ["The basins leave out 3% of the cell, where the density is under 0.001 electrons per bohr³.", "The remaining notes are on the crystal's structure and ground state.", "In our runs, under 1% of the halogen-rich crystals that began from a measured structure were metals without moments. So the real crystal may distort, split its valences or take moments, and have a gap, though HSE06 seldom opened one in such a metal's own structure."]}, "run_times": {"this_property": ["Our DFT code, r²SCAN+rVV10 single point with Bader charges (12 atoms, 243 k-points): 16 s on 16 vCPUs (Intel Xeon)."]}}